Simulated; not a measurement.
{"formula": "UAsTe", "space_group": "I4/mmm", "property": "surface energy and work function", "of": {"face": "(0 0 1)", "termination": "Te, with U at 1.19 Å beneath it as cut"}, "method": {"name": "r²SCAN on a slab", "program": "dft", "known_error": "In our r²SCAN tests on four faces of Fe and Ni, work functions were 0.25 to 1.0 eV too low, and Fe's mean surface energy matched measurement; other magnets' are untested."}, "notes": ["The slab was started in the crystal's magnetic order, and no other was tried at the face.", "Its f electrons can settle in other orbitals than the crystal's, which isn't checked directly. In our tests that moved a metal's surface energy by about 0.1 J/m², and made an oxide's far too high.", "The surface stress is rough: in our test on one face of a metal, it went from 0.8 to 1.9 N/m with the mesh and the thickness.", "The moments are sizes, for each element's outermost atoms, however deep those lie. Each is within a sphere whose radius is about 0.4 of its atom's shortest bond, so a change in that bond at the face changes the value by that alone.", "The cut breaks 11.5 U–Te (3.44 Å) bonds per nm², for the two new faces together.", "The slab is bare and stoichiometric. A learned potential (PET-OMat) chose its cut and starting positions, from which r²SCAN relaxed it. A reconstruction may have been missed, and no other thickness was tried.", "The values leave out spin–orbit coupling.", "The remaining notes are on the crystal's structure and ground state.", "A partly filled 5f shell has several states in r²SCAN, and a calculation can end in one that is up to 0.1 eV per atom above the lowest, with another gap and another ranking of the magnetic orders. In our tests, r²SCAN's volumes for metals with moments on uranium ran from 4% too small to 7% too large.", "DFT can miss strong correlation in the 5f bands of uranium, so the real states at the Fermi level may be quite different.", "r²SCAN can give a metal moments that are too large, or that the real one lacks, and can choose the wrong order."], "caution": "Some of these results are doubtful; see the notes after them.", "values": {"surface_energy_J_per_m2": 0.26, "work_function_eV": 5.02, "tensile_surface_stress_averaged_over_directions_N_per_m": 1.3, "outer_atoms_move_out_from_slab_middle_A": {"Te": -0.03}, "moment_within_spheres_of_topmost_atoms_μB": {"U": 2.3}, "their_moment_within_spheres_in_the_crystal_μB": {"U": 2.35}}, "structure": {"cell": {"a": 4.17, "c": 17.987}, "sites": [["U", "4e", 0, 0, 0.1213], ["As", "4c", 0, 0.5, 0], ["Te", "4e", 0, 0, 0.3127]], "relaxed_in": "r²SCAN", "starting_structure": "a measured one from the Crystallography Open Database", "slab": {"atoms": 48, "thickness_A": 18.0, "surface_cell": {"a": 5.91, "b": 11.77, "gamma": 90.0}}}, "ground_state": {"method": "r²SCAN", "program": "dft", "energy_above_hull_meV_per_atom": 0, "magnetic_order": "ferromagnetic", "kind_of_order_is_decided_in_this_method": false}, "notes_on_the_results": {"notes": ["The final run leaves forces of up to 0.41 eV/Å, so the slab isn't fully relaxed.", "The final run lies 0.10 J/m² below the end of the relaxation, so it may be in another state of its spins or orbitals, in which the atoms weren't relaxed.", "The atoms of so soft a crystal can stay where the learned potential left them, with forces under the limit, so the outer atoms' moves are unsure.", "The remaining notes are on the crystal's structure and ground state.", "Its volume ends 5% larger than in the measured structure from which it began, which is beyond the usual error.", "The ground state's moments on uranium are the spins alone, without the orbital moments that spin–orbit coupling brings. The real moments on uranium, and their order, may be quite different, and in many such metals they vanish.", "The magnetic order is undecided, since an order that lay near or below parallel spins in rougher runs has no final run on this structure."]}, "run_times": {"this_property": ["The learned potential PET-OMat, first guess at the structure, which DFT may not use (24 atoms): 7 s on 4 vCPUs (AMD EPYC).", "The learned potential PET-OMat, screening and relaxations of candidate slabs (at most 96 atoms, 8 faces): 3.4 min on 16 vCPUs (AMD EPYC).", "r²SCAN relaxation in a fixed cell (48 atoms, 28 k-points, spin-polarised, cell with vacuum, 5 steps): 91 min on 16 vCPUs (Intel Xeon).", "r²SCAN single point, 2 runs (spin-polarised): 2.1 min (48 atoms, 50 k-points, cell with vacuum) and 8.5 min (24 atoms, 400 k-points) on 16 vCPUs.", "Together these used 28 vCPU-hours."]}}